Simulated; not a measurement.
{"material": "amorphous SiO₂/largely crystalline HfO₂ with an oxide layer of 75% Ti and 25% Hg", "family": "dipole layers between amorphous silica and largely crystalline hafnia", "design": {"dopant": "Ti", "codopant": "Hg", "share": 25}, "added_cations_1e14_per_cm2": {"Hg": 1.81, "Ti": 5.44}, "method": "Learned potentials made this structure. NEP89 quenched the two films, and PET-MAD relaxed them, and then, with every mass set to 25 u, melted the middle of the stack at 5000 K, held it at 3200 K for 4.5 ps, cooled it to 1400 K in 9 ps and then to 100 K, and relaxed it. r²SCAN at 500 eV (PAW, Γ point, dipole correction) then relaxed it for up to 12 steps, towards 0.12 eV/Å. Atoms tagged 0 stayed where the potentials put them, and those tagged 2 moved as one body. The undoped stacks' and crystalline oxides' values were calculated beforehand in the DFT code, with the same PAW files. A threshold shift is the vacuum step of a blank, which is the same stack with a layer of HfO₂, less this stack's.", "check_against_measurements": "This method missed its check: for six elements, differences between mean shifts were 0.32 V off, where 0.25 was allowed and predicting no change gives 0.44. That supports a large change's direction, and not its size. The other quantities are unchecked. No measured shift was compared for Hg. Measured with Ti alone, in other stacks: about +0.25 V for 1 nm of its oxide (Maeng et al., Applied Physics Letters 96, 082905, 2010).", "limits": "There is no silicon channel, gate metal or fixed charge, and the layer was put at the interface by hand. The potentials have no explicit long-range electrostatics. PET-MAD's energies favour large dipoles more than r²SCAN's do, so it probably exaggerates differences between layers. The slab's free faces can set its gap. The melt's height is fixed by an assumed volume for each oxide, which the added thickness mostly repeats.", "note": "This is one small glass. Its step scatters from glass to glass by 0.6 to 1.2 V, depending on the layer, so only the mean of many is a prediction. A state's shares are as the DFT code divides it among the atoms, and another division would give other shares.", "zero_of_the_shifts": "The blank only adds HfO₂ to HfO₂, which should shift nothing, yet its vacuum step lies 0.26 ± 0.05 V from that of the stack with no layer, for an unknown cause. So the zero of these shifts is unsure by about that much, and those from the blank were mostly more negative than the measured ones.", "threshold_shift_of_all_cells_V": {"mean": -0.39, "standard_error": 0.068, "cells": 112, "mean_from_the_stack_with_no_layer": -0.12}, "r2SCAN": {"vacuum_step_hafnia_less_silica_eV": -0.968, "slab_gap_eV": 2.349, "highest_filled_state_shares": {"O": 0.95, "Si": 0.0, "Hf": 0.04, "Ti": 0.0, "Hg": 0.0}, "lowest_empty_state_shares": {"O": 0.2, "Si": 0.01, "Hf": 0.0, "Ti": 0.77, "Hg": 0.01}, "threshold_shift_V": -1.031, "largest_force_left_eV_per_angstrom": 0.106, "dopants": {"Hg": {"effective_coordination_number": 2.14, "oxygen_bond_angstrom": 2.031, "share_of_its_oxygens_on_Si": 0.5, "share_of_its_oxygens_on_Hf": 0.5}, "Ti": {"effective_coordination_number": 4.01, "oxygen_bond_angstrom": 1.844, "share_of_its_oxygens_on_Si": 0.32, "share_of_its_oxygens_on_Hf": 0.68}}, "Si_O_Si_bridges": 41, "oxygens_on_one_Si": 14, "O_O_bonds": 0}, "HSE06_on_that_structure": {"vacuum_step_hafnia_less_silica_eV": -1.005, "slab_gap_eV": 3.539}, "structure_from_the_learned_potentials": {"cell_angstrom": [10.5, 10.5, 29.0], "elements": "O O O O Si O O Si O O O Si O O Si O O Si O O O O O O O O O O Si O Si O Si O O Si O Si O O O O Si O Si O O Si O O Si Si Si O O Si O O O O O Si Si O Si Si O Si Si Si O O O O O O O O O O O Hf Hf O Hf Hf O O O O O O O O O O O O O Hf O Hf O Hf O O O Hf O O O O Hf O O O O O Hf O Hf O Hf Hf Hf Hf Hf Hf Hf Hf O O O Hf Hf O O Hf O O O Hf O Hf O O O O Ti O Hg O O O Ti O O O O Ti Hg O O Ti Ti Ti", "tags": "1011110101001111001100110100100110001000100101010101011100000001010010011121111122212121112221212222221212111222111122121121111121221222222211121111111111111111111111", "positions_angstrom": [[0.981, 1.952, 9.869], [8.316, 8.392, 5.426], [2.529, 2.58, 12.828], [1.736, 0.044, 12.02], [10.122, 2.502, 10.606], [8.521, 0.026, 16.04], [6.318, 6.711, 5.248], [1.961, 10.183, 15.408], [1.421, 1.264, 5.501], [6.543, 0.726, 10.105], [6.534, 1.057, 5.926], [5.37, 5.598, 5.939], [4.881, 9.192, 10.36], [4.257, 4.998, 9.536], [9.102, 7.625, 10.803], [0.044, 3.324, 11.94], [9.181, 1.003, 5.568], [1.27, 0.757, 8.798], [9.116, 1.257, 10.814], [7.126, 2.45, 11.989], [0.269, 9.429, 5.702], [5.67, 9.144, 5.734], [8.213, 7.16, 12.057], [3.407, 7.459, 9.094], [2.613, 5.385, 7.542], [5.041, 4.07, 11.998], [7.86, 4.992, 8.104], [8.038, 2.604, 7.284], [4.144, 5.121, 11.151], [3.978, 0.631, 5.702], [2.709, 4.539, 6.158], [9.378, 6.255, 9.963], [3.906, 7.926, 10.566], [3.137, 3.019, 6.455], [5.168, 0.045, 8.0], [8.206, 8.943, 8.326], [1.292, 9.83, 9.56], [0.126, 0.5, 6.085], [1.202, 4.577, 5.566], [2.591, 0.856, 7.871], [2.732, 9.319, 14.301], [9.595, 8.329, 7.748], [6.825, 8.054, 6.009], [4.566, 6.698, 11.415], [2.78, 1.459, 6.37], [3.91, 1.069, 10.311], [8.992, 4.563, 5.764], [7.349, 4.086, 15.196], [10.44, 6.802, 5.774], [7.671, 10.317, 12.363], [10.389, 5.257, 6.246], [1.298, 9.284, 11.083], [3.793, 6.082, 8.383], [10.462, 8.396, 11.336], [9.332, 3.576, 9.724], [7.581, 1.028, 11.327], [3.939, 5.173, 5.27], [8.042, 10.459, 7.761], [7.034, 8.044, 7.638], [0.086, 0.824, 7.697], [4.993, 6.322, 7.34], [9.786, 8.22, 6.132], [7.77, 4.099, 6.754], [8.264, 8.714, 9.912], [9.235, 4.966, 8.973], [5.112, 0.153, 9.629], [6.305, 4.276, 6.096], [5.329, 0.082, 6.377], [5.785, 2.844, 12.802], [7.97, 1.132, 6.649], [10.423, 5.112, 7.881], [2.54, 8.257, 11.373], [4.963, 3.676, 20.047], [2.527, 4.287, 16.811], [5.725, 7.047, 23.698], [5.384, 0.373, 17.655], [8.235, 3.011, 16.114], [7.351, 2.099, 18.782], [4.78, 5.412, 18.022], [2.14, 4.12, 19.559], [8.488, 1.796, 21.936], [1.768, 8.792, 23.325], [4.354, 0.044, 22.225], [7.084, 9.859, 19.258], [9.601, 3.546, 22.225], [5.964, 5.591, 19.679], [5.766, 5.29, 21.742], [8.907, 7.81, 14.74], [3.571, 8.844, 18.273], [7.678, 4.932, 19.04], [8.167, 7.042, 23.751], [2.915, 0.043, 23.749], [3.239, 5.294, 21.937], [9.907, 3.392, 19.975], [0.474, 7.045, 23.697], [0.389, 0.029, 15.043], [5.725, 3.543, 23.7], [0.517, 8.792, 21.74], [2.915, 3.543, 23.753], [1.767, 5.293, 23.325], [8.166, 0.043, 23.749], [7.02, 8.792, 23.326], [3.547, 6.954, 16.107], [1.768, 1.791, 23.325], [10.24, 4.796, 17.695], [0.516, 5.294, 21.738], [7.07, 7.367, 20.022], [8.626, 8.557, 19.667], [4.491, 7.008, 20.173], [3.238, 1.795, 21.936], [8.49, 8.793, 21.936], [8.487, 5.294, 21.935], [0.897, 4.892, 16.02], [8.873, 8.542, 17.677], [0.349, 3.187, 15.085], [2.804, 0.872, 16.049], [8.166, 3.545, 23.752], [5.766, 1.785, 21.743], [5.337, 8.708, 19.575], [0.515, 1.784, 21.741], [3.306, 0.362, 17.938], [6.087, 7.922, 17.761], [7.018, 1.792, 23.327], [9.977, 8.728, 16.064], [5.53, 6.772, 16.222], [8.634, 3.488, 18.272], [6.947, 9.778, 17.145], [9.821, 1.667, 15.877], [4.353, 3.544, 22.229], [5.603, 1.771, 19.513], [2.915, 7.043, 23.75], [5.766, 8.791, 21.742], [6.231, 6.737, 14.244], [9.604, 0.044, 22.223], [7.018, 5.293, 23.327], [3.238, 8.793, 21.935], [0.475, 3.545, 23.694], [4.353, 7.045, 22.226], [5.726, 0.044, 23.698], [0.474, 0.044, 23.697], [1.768, 0.848, 19.176], [0.538, 5.34, 19.558], [8.384, 4.892, 14.216], [9.604, 7.044, 22.223], [6.232, 3.306, 14.293], [9.698, 0.01, 20.064], [3.994, 2.277, 18.27], [1.806, 6.614, 18.652], [7.922, 6.622, 13.76], [5.938, 8.915, 15.598], [2.205, 7.368, 13.923], [1.524, 9.326, 16.806], [6.69, 5.095, 16.247], [2.573, 4.929, 11.57], [0.234, 1.473, 19.676], [10.126, 1.846, 17.791], [4.871, 1.471, 12.881], [9.823, 6.97, 20.095], [4.499, 0.084, 20.081], [3.483, 4.066, 18.372], [6.583, 9.659, 13.863], [0.725, 7.048, 16.189], [1.455, 5.432, 14.016], [2.402, 7.646, 17.362], [1.499, 4.033, 12.734], [3.236, 1.153, 12.029]]}, "structure_after_r2SCAN": {"cell_angstrom": [10.5, 10.5, 29.0], "elements": "O O O O Si O O Si O O O Si O O Si O O Si O O O O O O O O O O Si O Si O Si O O Si O Si O O O O Si O Si O O Si O O Si Si Si O O Si O O O O O Si Si O Si Si O Si Si Si O O O O O O O O O O O Hf Hf O Hf Hf O O O O O O O O O O O O O Hf O Hf O Hf O O O Hf O O O O Hf O O O O O Hf O Hf O Hf Hf Hf Hf Hf Hf Hf Hf O O O Hf Hf O O Hf O O O Hf O Hf O O O O Ti O Hg O O O Ti O O O O Ti Hg O O Ti Ti Ti", "tags": "1011110101001111001100110100100110001000100101010101011100000001010010011121111122212121112221212222221212111222111122121121111121221222222211121111111111111111111111", "positions_angstrom": [[0.989, 1.96, 9.861], [8.316, 8.392, 5.426], [2.527, 2.592, 12.837], [1.682, 0.075, 12.013], [10.132, 2.507, 10.603], [8.487, 0.068, 16.016], [6.318, 6.711, 5.248], [1.932, 10.216, 15.394], [1.421, 1.264, 5.501], [6.547, 0.737, 10.089], [6.534, 1.057, 5.926], [5.37, 5.598, 5.939], [4.92, 9.174, 10.343], [4.253, 4.995, 9.532], [9.1, 7.628, 10.803], [0.051, 3.33, 11.938], [9.181, 1.003, 5.568], [1.27, 0.757, 8.798], [9.124, 1.263, 10.809], [7.12, 2.454, 11.971], [0.269, 9.429, 5.702], [5.67, 9.144, 5.734], [8.203, 7.18, 12.054], [3.405, 7.457, 9.096], [2.613, 5.385, 7.542], [5.031, 4.066, 11.986], [7.86, 4.992, 8.104], [8.038, 2.604, 7.284], [4.135, 5.122, 11.146], [3.978, 0.631, 5.702], [2.709, 4.539, 6.158], [9.37, 6.255, 9.964], [3.914, 7.933, 10.562], [3.137, 3.019, 6.455], [5.168, 0.045, 8.0], [8.206, 8.943, 8.326], [1.276, 9.832, 9.554], [0.126, 0.5, 6.085], [1.202, 4.577, 5.566], [2.591, 0.856, 7.871], [2.684, 9.339, 14.279], [9.595, 8.329, 7.748], [6.825, 8.054, 6.009], [4.556, 6.696, 11.41], [2.78, 1.459, 6.37], [3.896, 1.033, 10.311], [8.992, 4.563, 5.764], [7.308, 4.108, 15.187], [10.44, 6.802, 5.774], [7.664, 10.32, 12.339], [10.389, 5.257, 6.246], [1.291, 9.298, 11.082], [3.793, 6.082, 8.383], [10.471, 8.381, 11.333], [9.342, 3.576, 9.718], [7.585, 1.035, 11.31], [3.939, 5.173, 5.27], [8.042, 10.459, 7.761], [7.034, 8.044, 7.638], [0.086, 0.824, 7.697], [4.993, 6.322, 7.34], [9.786, 8.22, 6.132], [7.77, 4.099, 6.754], [8.272, 8.722, 9.911], [9.235, 4.966, 8.973], [5.118, 0.146, 9.63], [6.305, 4.276, 6.096], [5.329, 0.082, 6.377], [5.777, 2.838, 12.786], [7.97, 1.132, 6.649], [10.423, 5.112, 7.881], [2.563, 8.312, 11.363], [4.941, 3.69, 20.05], [2.512, 4.313, 16.8], [5.725, 7.06, 23.702], [5.362, 0.395, 17.667], [8.204, 3.054, 16.11], [7.326, 2.128, 18.781], [4.752, 5.439, 18.025], [2.122, 4.145, 19.554], [8.488, 1.808, 21.94], [1.768, 8.805, 23.328], [4.354, 0.057, 22.229], [7.064, 9.877, 19.263], [9.601, 3.558, 22.229], [5.935, 5.597, 19.686], [5.766, 5.303, 21.746], [8.841, 7.843, 14.768], [3.541, 8.873, 18.271], [7.643, 4.978, 18.985], [8.167, 7.054, 23.754], [2.915, 0.056, 23.753], [3.239, 5.307, 21.941], [9.871, 3.418, 19.973], [0.474, 7.058, 23.7], [0.362, 0.075, 15.039], [5.725, 3.556, 23.704], [0.517, 8.804, 21.743], [2.915, 3.556, 23.756], [1.767, 5.306, 23.328], [8.166, 0.056, 23.752], [7.02, 8.805, 23.33], [3.513, 6.995, 16.098], [1.768, 1.804, 23.328], [10.224, 4.82, 17.703], [0.516, 5.307, 21.742], [7.044, 7.385, 20.005], [8.603, 8.572, 19.676], [4.478, 7.024, 20.172], [3.238, 1.808, 21.94], [8.49, 8.806, 21.939], [8.487, 5.307, 21.938], [0.876, 4.915, 16.029], [8.854, 8.602, 17.677], [0.326, 3.221, 15.095], [2.808, 0.888, 16.022], [8.166, 3.558, 23.756], [5.766, 1.798, 21.746], [5.317, 8.723, 19.579], [0.515, 1.797, 21.744], [3.285, 0.389, 17.926], [6.056, 7.957, 17.75], [7.018, 1.804, 23.33], [9.946, 8.764, 16.063], [5.491, 6.813, 16.215], [8.601, 3.52, 18.271], [6.93, 9.811, 17.153], [9.78, 1.702, 15.879], [4.353, 3.557, 22.232], [5.581, 1.784, 19.516], [2.915, 7.056, 23.754], [5.766, 8.804, 21.746], [6.183, 6.789, 14.229], [9.604, 0.057, 22.227], [7.018, 5.306, 23.33], [3.238, 8.806, 21.939], [0.475, 3.558, 23.698], [4.353, 7.058, 22.23], [5.726, 0.057, 23.702], [0.474, 0.056, 23.7], [1.743, 0.884, 19.149], [0.517, 5.358, 19.566], [8.339, 4.927, 14.214], [9.604, 7.057, 22.227], [6.22, 3.295, 14.276], [9.686, 0.039, 20.063], [3.978, 2.296, 18.262], [1.764, 6.641, 18.648], [7.876, 6.661, 13.765], [5.926, 8.965, 15.594], [2.141, 7.39, 13.955], [1.507, 9.357, 16.788], [6.61, 5.113, 16.214], [2.566, 4.935, 11.569], [0.208, 1.503, 19.672], [10.099, 1.872, 17.784], [4.864, 1.469, 12.858], [9.806, 6.984, 20.094], [4.477, 0.103, 20.082], [3.461, 4.082, 18.366], [6.606, 9.689, 13.87], [0.686, 7.079, 16.179], [1.44, 5.451, 14.019], [2.378, 7.678, 17.371], [1.496, 4.051, 12.748], [3.217, 1.154, 12.031]]}, "run_times": ["melt and quench of 2 cells with the learned potential PET-MAD, 64 runs (166 atoms): 3,304 to 5,383 s each on 4 vCPUs (AMD EPYC, Intel Xeon).", "r²SCAN relaxation, 123 runs (166 atoms): 114 to 1,283 s each on 16 vCPUs (AMD EPYC, Intel Xeon).", "HSE06 single point, 4 runs (166 atoms): 434 to 530 s each on 16 vCPUs (AMD EPYC)."]}